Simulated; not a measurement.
{"formula": "SrNbO2N", "space_group": "P4mm", "property": "refractive index and optical absorption", "method": {"name": "r²SCAN by independent particles, moved to HSE06's gap, without excitons, local fields, phonons or spin–orbit coupling", "program": "dft", "known_error": "In our tests on 54 crystals with direct gaps over 1.2 eV, it missed the refractive index measured below the gap by 3% on average, while Abbe numbers were about a quarter too high, and absorption near the edge was often only half the measured."}, "notes": ["The onsets share the error of HSE06's gap. In our tests on 25 oxides of early transition metals to which it gave 2 to 4 eV, HSE06 missed the measured gap, mostly an edge of absorption, by 0.4 eV on average, and was usually too wide.", "The remaining notes are on the crystal's structure and ground state.", "The gap in r²SCAN is typically 20 to 30% too narrow, by our tests."], "caution": "The crystal's structure or ground state is in some doubt; see the notes after the results.", "values": {"refractive_index_at_long_wavelengths": 2.19, "electronic_permittivity": 4.82, "refractive_index_at_589_nm": 2.26, "refractive_index_at_589_nm_by_polarisation": {"across c": 2.16, "along c": 2.44}, "birefringence_at_long_wavelengths": 0.253, "birefringence_at_589_nm": 0.276, "abbe_number": 26, "onset_of_direct_absorption_at_1_per_μm_eV": 3.62, "onset_above_band_gap_eV": 0.62, "onset_of_direct_absorption_at_10_per_μm_eV": 4.92, "direct_absorption_at_589_nm_per_μm": 0, "efficiency_of_an_ideal_solar_cell_0.5_μm_thick_by_direct_absorption_percent": 0.6}, "structure": {"cell": {"a": 3.934, "c": 4.536}, "sites": [["Sr", "1a", 0, 0, 0], ["Nb", "1b", 0.5, 0.5, 0.4788], ["O", "2c", 0.5, 0, 0.3823], ["N", "1b", 0.5, 0.5, 0.8755]], "relaxed_in": "r²SCAN", "starting_structure": "a calculated one from the Open Quantum Materials Database"}, "ground_state": {"method": "r²SCAN", "program": "dft", "energy_above_hull_meV_per_atom": 23, "magnetic_order": "none"}, "notes_on_the_results": {"notes": ["Every transition is moved up by 1.00 eV, which makes the least direct gap 3.34 eV, as in HSE06. The band gap in HSE06 is 2.99 eV, and without phonons nothing is absorbed between the two.", "The transition across r²SCAN's least direct gap, at Γ, is forbidden or nearly so: its Kane energy 2|p|²/m is under 0.01 eV. The first transition at that point whose mean Kane energy is 1 eV or more lies 1.47 eV higher.", "Some polarisation reaches 1 per μm at 3.60 eV, and at 4.42 eV all of them do, a spread of 0.83 eV. By axis, it is first reached at 3.60 eV across c and 4.42 eV along c. In between, the strongest absorption falls back to 1.8 per μm, at 4.42 eV.", "Up to 10 eV, the mean ε₂, smoothed by 0.1 eV, has peaks of 10 at 6.5 eV and 7.0 at 8.2 eV.", "Sunlight (AM1.5G) offers 1.9 mA/cm² above the band gap of 2.99 eV, of which a film 500 nm thick on a mirror, with no reflection at its front, absorbs 0.3 by direct transitions. With only the radiative loss of a perfect absorber with that gap, a film's efficiency would be 0.6%. With so indirect a gap a real film also absorbs with a phonon's help, as silicon does, and could be far more efficient.", "The remaining notes are on the crystal's structure and ground state.", "The crystal lies 23 meV per atom above another structure of this formula, one from OQMD in space group Ima2."]}, "run_times": {"this_property": ["HSE06 single point with band energies (5 atoms, 128 k-points, bands at 4 k-points): 23 s on 16 vCPUs (Intel Xeon).", "r²SCAN single point with independent-particle optics (5 atoms, 216 k-points, 46 bands, k·p interpolation between the k-points): 12 s on 4 vCPUs (AMD EPYC).", "r²SCAN single point with independent-particle optics (5 atoms, 216 k-points, 1 k-point for the optics, 18 empty bands): 5 s on 4 vCPUs (AMD EPYC).", "Together these used 7.3 vCPU-minutes."]}}